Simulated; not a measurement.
{"formula": "Na3Si3N5", "space_group": "P-1", "property": "electric field gradients and quadrupole couplings", "method": {"name": "r²SCAN", "program": "dft", "known_error": "In our tests on 74 crystals, 83 quadrupole couplings of various elements lay typically 10% from the measured ones, and within 25% four times in five, though small ones can be far off."}, "notes": ["The gradients are for atoms at rest. Vzz is the tensor's principal value of largest size. A coupling is the size of eQVzz/h, for the isotope's tabulated quadrupole moment Q (Stone, IAEA, INDC(NDS)-0833, 2021). A site's number counts its element's sites in the structure's order.", "The remaining notes are on the crystal's structure and ground state.", "The gap in r²SCAN is typically 20 to 30% too narrow, by our tests."], "caution": "Some of these results are doubtful; see the notes after them.", "values": {"sites": {"Na1": {"Vzz_1e21_V_per_m2": 1.86, "asymmetry": 0.13, "Vzz_axis": "at 88° to its shortest bond (to N)", "isotope": "23Na", "quadrupole_coupling_size_MHz": 4.69, "highest_NQR_line_MHz": 2.35}, "Na2": {"Vzz_1e21_V_per_m2": 2.15, "asymmetry": 0.91, "Vzz_axis": "at 84° to its shortest bond (to N)", "isotope": "23Na", "quadrupole_coupling_size_MHz": 5.42, "highest_NQR_line_MHz": 3.06}, "Na3": {"Vzz_1e21_V_per_m2": 1.97, "asymmetry": 0.09, "Vzz_axis": "at 87° to its shortest bond (to N)", "isotope": "23Na", "quadrupole_coupling_size_MHz": 4.95, "highest_NQR_line_MHz": 2.48}, "Si1": {"Vzz_1e21_V_per_m2": -3.19, "asymmetry": 0.68}, "Si2": {"Vzz_1e21_V_per_m2": -4.27, "asymmetry": 0.39}, "Si3": {"Vzz_1e21_V_per_m2": -2.57, "asymmetry": 0.46}, "N1": {"Vzz_1e21_V_per_m2": -2.95, "asymmetry": 0.45, "isotope": "14N", "quadrupole_coupling_size_MHz": 1.46, "highest_NQR_line_MHz": 1.25}, "N2": {"Vzz_1e21_V_per_m2": 3.04, "asymmetry": 0.38, "isotope": "14N", "quadrupole_coupling_size_MHz": 1.5, "highest_NQR_line_MHz": 1.27}, "N3": {"Vzz_1e21_V_per_m2": 2.91, "asymmetry": 0.24, "isotope": "14N", "quadrupole_coupling_size_MHz": 1.44, "highest_NQR_line_MHz": 1.16}, "N4": {"Vzz_1e21_V_per_m2": 2.77, "asymmetry": 0.41, "isotope": "14N", "quadrupole_coupling_size_MHz": 1.37, "highest_NQR_line_MHz": 1.17}, "N5": {"Vzz_1e21_V_per_m2": -3.89, "asymmetry": 0.17, "isotope": "14N", "quadrupole_coupling_size_MHz": 1.92, "highest_NQR_line_MHz": 1.52}}}, "structure": {"cell": {"a": 5.314, "b": 6.717, "c": 7.907, "alpha": 108.32, "beta": 97.86, "gamma": 97.75}, "sites": [["Na", "2i", 0.1482, 0.3345, 0.3953], ["Na", "2i", 0.1551, 0.1182, 0.7185], ["Na", "2i", 0.3346, 0.9299, 0.1194], ["Si", "2i", 0.1927, 0.4559, 0.084], ["Si", "2i", 0.3994, 0.6121, 0.7879], ["Si", "2i", 0.4187, 0.8185, 0.4784], ["N", "2i", 0.1377, 0.5509, 0.8976], ["N", "2i", 0.2771, 0.0156, 0.4251], ["N", "2i", 0.2947, 0.7038, 0.6225], ["N", "2i", 0.3334, 0.2374, 0.0445], ["N", "2i", 0.4309, 0.6104, 0.2747]], "relaxed_in": "r²SCAN", "starting_structure": "a calculated one from the Materials Project"}, "ground_state": {"method": "r²SCAN", "program": "dft", "energy_above_hull_meV_per_atom": 55, "magnetic_order": "none"}, "notes_on_the_results": {"notes": ["Where the asymmetry is near 1, Vzz's sign and axis say little."]}, "run_times": {"this_property": ["r²SCAN single point with electric field gradients (22 atoms, 168 k-points): 12 s on 16 vCPUs (Intel Xeon)."]}}